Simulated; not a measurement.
{"formula": "V3Si", "space_group": "Pm-3n", "property": "Raman spectrum", "method": {"name": "harmonic modes at Γ, from force constants by displacements in r²SCAN", "program": "The DFT code, with our own scripts for the modes and their symmetries", "known_error": "In our tests on 8 metals, half of 23 measured Raman lines were met within 2.1%, but three were 13 to 15% off."}, "notes": ["The lines' areas aren't calculated.", "Scattering by magnons is left out.", "The k-points can move a metal's low modes far: in our tests a denser mesh raised one by half in one metal, and made a large imaginary one real in another."], "caution": "Some of these results are doubtful; see the notes after them.", "structure": {"cell": {"a": 4.677}, "sites": [["V", "6c", 0.25, 0, 0.5], ["Si", "2a", 0, 0, 0]], "relaxed_in": "r²SCAN", "starting_structure": "a measured one from the Crystallography Open Database"}, "values": {"lines_allowed_by_symmetry": 2, "strongest_line_cm-1": null, "strongest_line_percent_of_area": null, "strongest_line_efficiency_1e-9_per_cm_per_sr": null, "total_efficiency_1e-9_per_cm_per_sr": null, "lines": [{"frequency_cm-1": 175, "symmetry": "T2g", "kinetic_energy_and_motion": "V 100%"}, {"frequency_cm-1": 246, "symmetry": "Eg", "kinetic_energy_and_motion": "V 100%"}], "optical_modes_by_where_symmetry_allows_them": {"Raman": "Eg + T2g", "infrared": "2T1u", "neither Raman nor infrared": "A2g + T1g + 2T2u"}}, "ground_state": {"method": "r²SCAN", "program": "dft", "energy_above_hull_meV_per_atom": 0, "magnetic_order": "ferromagnetic", "kind_of_order_is_decided_in_this_method": false}, "notes_on_the_results": {"notes": ["In r²SCAN the crystal has no gap, so any laser would be in resonance.", "A separate calculation of its harmonic spectrum, by frozen waves, found no imaginary mode at its own wavevectors.", "The remaining notes are on the crystal's structure and ground state.", "The magnetic order is undecided, since the lowest states are too close to rank with confidence. DFT often gives a metal weak moments that the real one lacks, so this one's may not be real."]}, "run_times": {"this_property": ["r²SCAN finite-difference Γ-point phonons with their ground state (8 atoms, 864 k-points, spin-polarised): 2.8 min on 16 vCPUs (AMD EPYC)."]}}